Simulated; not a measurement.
{"formula": "C10H28Co2N2O18", "space_group": "P-1", "property": "refractive index and optical absorption", "method": {"name": "r²SCAN+U+rVV10 by independent particles, moved to HSE06's gap, without excitons, local fields, phonons or spin–orbit coupling", "program": "dft", "known_error": "We have no test on magnets, and in our tests on 54 other crystals with direct gaps over 1.2 eV, it missed the refractive index measured below the gap by 3% on average."}, "notes": ["In a magnet one shift for all transitions is crude, and those within an ion's own shell, which colour many such crystals, are missing. Local fields would lower the index and the absorption most for light polarised perpendicular to its chains.", "The onsets share the error of HSE06's gap. In our tests on 44 magnetic insulators of 3d metals, HSE06 missed the measured gap, mostly an edge of absorption, by 0.7 eV on average, and was usually too wide.", "Coordinates of k are in the reciprocal axes of the conventional cell.", "The remaining notes are on the crystal's structure and ground state.", "In our tests on oxides, the gap in r²SCAN with a U missed measured ones by 0.5 eV on average, and was about as often too wide as too narrow.", "r²SCAN+U+rVV10 can choose the wrong magnetic order, or give one to a crystal that really has none."], "caution": "The crystal's structure or ground state is in some doubt; see the notes after the results.", "values": {"refractive_index_at_long_wavelengths": 1.61, "electronic_permittivity": 2.6, "refractive_index_at_589_nm": 1.63, "refractive_index_at_589_nm_by_polarisation": {"at 32° from c": 1.57, "at 41° from b": 1.62, "at 29° from a": 1.7}, "birefringence_at_long_wavelengths": 0.125, "birefringence_at_589_nm": 0.132, "abbe_number": 58, "onset_of_direct_absorption_at_1_per_μm_eV": 5.29, "onset_above_band_gap_eV": 0.34, "onset_of_direct_absorption_at_10_per_μm_eV": 6.88, "direct_absorption_at_589_nm_per_μm": 0, "efficiency_of_an_ideal_solar_cell_0.5_μm_thick_by_direct_absorption_percent": 0.0}, "structure": {"cell": {"a": 7.059, "b": 8.263, "c": 8.633, "alpha": 88.79, "beta": 94.66, "gamma": 108.99}, "sites": [["N", "2i", 0.05, 0.1906, 0.1373], ["H", "2i", 0.0414, 0.0126, 0.708], ["H", "2i", 0.0381, 0.1628, 0.8995], ["H", "2i", 0.077, 0.3936, 0.6273], ["H", "2i", 0.1415, 0.4438, 0.2147], ["H", "2i", 0.1555, 0.4193, 0.0145], ["H", "2i", 0.2246, 0.067, 0.273], ["H", "2i", 0.2285, 0.0957, 0.0038], ["H", "2i", 0.2491, 0.4245, 0.7621], ["H", "2i", 0.2674, 0.8021, 0.0589], ["H", "2i", 0.2949, 0.6929, 0.3863], ["H", "2i", 0.3711, 0.0306, 0.581], ["H", "2i", 0.4078, 0.7137, 0.1505], ["H", "2i", 0.4937, 0.6913, 0.4731], ["H", "2i", 0.5042, 0.0366, 0.7366], ["Co", "2i", 0.2544, 0.7158, 0.6927], ["C", "2i", 0.0722, 0.0914, -0.0006], ["C", "2i", 0.0902, 0.1012, 0.2842], ["C", "2i", 0.1146, 0.2027, 0.4336], ["C", "2i", 0.1891, 0.3729, 0.1294], ["C", "2i", 0.4144, 0.4055, 0.1589], ["O", "2i", 0.0053, 0.7159, 0.5466], ["O", "2i", 0.1264, 0.4536, 0.7276], ["O", "2i", 0.1467, 0.805, 0.8745], ["O", "2i", 0.2463, 0.1909, 0.5347], ["O", "2i", 0.337, 0.7976, 0.1615], ["O", "2i", 0.3479, 0.6467, 0.478], ["O", "2i", 0.4304, 0.9612, 0.6488], ["O", "2i", 0.4802, 0.2819, 0.1752], ["O", "2i", 0.4813, 0.4387, 0.833]], "relaxed_in": "r²SCAN+U+rVV10 (U = 2.3 eV on Co)", "starting_structure": "a measured one from the Crystallography Open Database"}, "ground_state": {"method": "r²SCAN+U+rVV10", "program": "dft", "energy_above_hull_meV_per_atom": 164, "magnetic_order": "antiferromagnetic", "kind_of_order_is_decided_in_this_method": false}, "notes_on_the_results": {"notes": ["Every transition is moved up by 1.10 eV, which makes the least direct gap 4.96 eV, as in HSE06. That is also its band gap, to within 0.02 eV.", "The transition across r²SCAN+U+rVV10's least direct gap, at the zone-boundary point k = (−0.5, 0.5, 0.5), is weak: its Kane energy 2|p|²/m is 0.01 eV, as a mean over polarisations. No transition at that point up to 3.0 eV higher has a mean Kane energy of 1 eV.", "Direct absorption that is under 1 per μm, but can still matter in a thick piece, begins at the least direct gap of 4.96 eV.", "Some polarisation reaches 1 per μm at 4.96 eV, and each has done so by 5.90 eV. But they don't all reach it at once until 6.41 eV.", "Up to 12 eV, the mean ε₂, smoothed, has peaks of 1.3 at 7.5 eV, 1.6 at 8.3 eV and 1.8 at 10.4 eV.", "The remaining notes are on the crystal's structure and ground state.", "The lowest calculated mixture of competing phases rests on the fitted energy of Co, with which that metal's compounds are usually off by 0.1 eV for each of its atoms, and seldom by over 0.3. Alloys and other metal-rich compounds of Co are left out in r²SCAN+U+rVV10, and one of them might lower the mixture.", "The magnetic order is undecided, since the lowest states are too close to rank with confidence."]}, "run_times": {"this_property": ["HSE06 single point with band energies (60 atoms, 12 k-points, bands at 6 k-points, spin-polarised): 2.8 min on 16 vCPUs (AMD EPYC).", "r²SCAN+U+rVV10 single point with independent-particle optics, 2 runs (60 atoms, 90 k-points, spin-polarised): 6.4 min (1 k-point for the optics, 95 empty bands) and 41 min (138 empty bands) on 16 vCPUs (AMD EPYC).", "Together these used 13 vCPU-hours."]}}